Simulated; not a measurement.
{"formula": "InPuO4(OH)2", "space_group": "P-1", "property": "refractive index and optical absorption", "method": {"name": "r²SCAN by independent particles, moved to HSE06's gap, without excitons, local fields, phonons or spin–orbit coupling", "program": "dft", "known_error": "We have no test on magnets, and in our tests on 54 other crystals with direct gaps over 1.2 eV, it missed the refractive index measured below the gap by 3% on average."}, "notes": ["In a magnet one shift for all transitions is crude, and those within an ion's own shell, which colour many such crystals, are missing. With Pu, spin–orbit coupling could lower the edge by anything from almost nothing to about 1.2 eV, and no value from this spectrum is corrected for that. If p, d or f levels of Pu form a band edge, spin–orbit coupling mixes them, which can brighten a weak or forbidden transition, though not one that parity forbids, and can shrink the spread between polarisations. r²SCAN misplaces the f levels of Pu, so the transitions from or to them are unreliable.", "Spin–orbit coupling, which is left out, splits a partly filled f shell, and may change the gap and this spectrum markedly.", "The onsets share the error of HSE06's gap. We have no test on such magnets, and in our tests on four magnetic dioxides of actinides HSE06 missed the measured gap by 0.3 eV on average.", "The remaining notes are on the crystal's structure and ground state.", "A partly filled 5f shell has several states in r²SCAN, and a calculation can end in one that is up to 0.1 eV per atom above the lowest, with another gap and another ranking of the magnetic orders.", "r²SCAN puts the filled 5f levels of plutonium too high and the empty ones too low, so the real gap may be much wider than r²SCAN's, as it was by 1.5 to 2 eV in our tests of three dioxides.", "With spin–orbit coupling a gap in r²SCAN is usually too narrow, so it needn't be nearer the real one than the gap without.", "r²SCAN can choose the wrong magnetic order, or give one to a crystal that really has none."], "caution": "The crystal's structure or ground state is in some doubt; see the notes after the results.", "values": {"refractive_index_at_long_wavelengths": 2.1, "electronic_permittivity": 4.39, "refractive_index_at_589_nm": 2.19, "refractive_index_at_589_nm_by_polarisation": {"at 57° from b": 1.91, "at 22° from a": 2.3, "at 55° from c": 2.34}, "birefringence_at_long_wavelengths": 0.374, "birefringence_at_589_nm": 0.422, "abbe_number": 14, "onset_of_direct_absorption_at_1_per_μm_eV": 3.2, "onset_above_band_gap_eV": 0.18, "onset_of_direct_absorption_at_10_per_μm_eV": 3.55, "direct_absorption_at_589_nm_per_μm": 0, "efficiency_of_an_ideal_solar_cell_0.5_μm_thick_by_direct_absorption_percent": 2.8}, "structure": {"cell": {"a": 5.045, "b": 5.172, "c": 5.661, "alpha": 62.98, "beta": 67.63, "gamma": 64.58}, "sites": [["In", "1a", 0, 0, 0], ["Pu", "1h", 0.5, 0.5, 0.5], ["O", "2i", 0.0808, 0.7575, 0.7566], ["O", "2i", 0.2665, 0.5808, 0.2688], ["O", "2i", 0.3993, 0.1394, 0.7311], ["H", "2i", 0.1044, 0.256, 0.2444]], "relaxed_in": "r²SCAN", "starting_structure": "a calculated one from the Alexandria database"}, "ground_state": {"method": "r²SCAN", "program": "dft", "energy_above_hull_meV_per_atom": 90, "magnetic_order": "antiferromagnetic"}, "notes_on_the_results": {"notes": ["Every transition is moved up by 1.25 eV, which makes the least direct gap 3.10 eV, as in HSE06. The band gap in HSE06 is 3.02 eV, and without phonons nothing is absorbed between the two.", "The transition across r²SCAN's least direct gap is forbidden or nearly so: its Kane energy 2|p|²/m is under 0.01 eV. No transition at that point up to 3.0 eV higher has a mean Kane energy of 1 eV.", "Some polarisation reaches 1 per μm at 3.16 eV, and at 3.26 eV all of them do, a spread of 0.10 eV. The first polarisation lies at 5° from c and the last at 13° from a, 84° apart.", "Up to 10 eV, the mean ε₂, smoothed by 0.1 eV, has peaks of 4.6 at 4.0 eV, 3.8 at 6.6 eV, 4.9 at 7.6 eV and 4.7 at 8.2 eV.", "Sunlight (AM1.5G) offers 1.8 mA/cm² above the band gap of 3.02 eV, of which a film 500 nm thick on a mirror, with no reflection at its front, absorbs 1.1 by direct transitions. With only the radiative loss of a perfect absorber with that gap, a film's efficiency would be 2.8%.", "The remaining notes are on the crystal's structure and ground state.", "The ground state's moments on plutonium are the spins alone, without the orbital moments that spin–orbit coupling brings. The real moments on plutonium, and their order, may be quite different, or they may vanish."]}, "run_times": {"this_property": ["HSE06 single point with band energies, 2 runs (20 atoms, 32 k-points, bands at 4 k-points, spin-polarised): 4.5 to 8.4 min each on 16 vCPUs (Intel Xeon).", "PBEsol+U single point, 2 runs (20 atoms, 12 k-points, spin-polarised): 22 to 23 s each on 4 vCPUs (Intel Xeon).", "PBEsol+U search for the lowest filling of the orbitals (20 atoms, 12 k-points, spin-polarised, light settings): 14 s on 4 vCPUs (Intel Xeon).", "r²SCAN single point with independent-particle optics, 2 runs (20 atoms, 192 k-points, spin-polarised): 39 s (1 k-point for the optics, 52 empty bands) and 8.0 min (78 empty bands, k·p interpolation between the k-points) on 16 vCPUs (AMD EPYC).", "Together these used 5.8 vCPU-hours."]}}